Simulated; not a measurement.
{"formula": "Nb3V8Sb", "space_group": "P3m1", "property": "plasma frequency and Fermi velocity", "method": {"name": "r²SCAN", "program": "The DFT code and BoltzTraP2 26.3.1", "known_error": "In our tests on 28 metals, its plasma frequencies missed the measured ones by 13% in the median and were mostly too high, most of all in the magnets Fe and FeSn, at 1.7 and 2.6 times the measured."}, "notes": ["BoltzTraP2 interpolated the bands from 357 irreducible k-points. The sums over the Fermi surface are at 300 K, without spin–orbit coupling. The plasma frequency is Drude's, unscreened. All electrons are taken to have one mean free path λ, which isn't calculated. Correlations that make electrons heavier are left out."], "values": {"plasma_frequency_eV": 2.39, "rms_fermi_velocity_1e5_m_per_s": 1.77, "resistivity_times_mean_free_path_1e-16_ohm_m2": 16.9, "lowest_plasma_frequency_eV": 1.4, "highest_plasma_frequency_eV": 2.76, "resistivity_times_mean_free_path_along_best_axis_1e-16_ohm_m2": 13.2, "resistivity_times_mean_free_path_along_worst_axis_1e-16_ohm_m2": 37.2}, "structure": {"cell": {"a": 5.04, "c": 8.249}, "sites": [["Nb", "1a", 0, 0, 0], ["Nb", "1a", 0, 0, 0.3712], ["Nb", "1b", "1/3", "2/3", 0.4926], ["V", "1c", "2/3", "1/3", 0.436], ["V", "1c", "2/3", "1/3", 0.9381], ["V", "3d", 0.4986, 0.5014, 0.1862], ["V", "3d", 0.8357, 0.1643, 0.6806], ["Sb", "1b", "1/3", "2/3", 0.8691]], "relaxed_in": "r²SCAN", "starting_structure": "a calculated one from the Alexandria database"}, "ground_state": {"method": "r²SCAN", "program": "dft", "energy_above_hull_meV_per_atom": 90, "magnetic_order": "none"}, "notes_on_the_results": {"notes": ["The plasma frequency is 2.76 eV in the ab plane and 1.40 along c, with a root mean square of 2.39. On their own k-mesh, these sums have 1.06 states per eV and atom at the Fermi level.", "The resistivity times λ is 13.2 × 10⁻¹⁶ Ω m² in the ab plane and 37.2 along c, with a harmonic mean of 16.9."]}, "run_times": {"this_property": ["r²SCAN single point with band energies (12 atoms, 288 k-points, bands at 54 k-points): 33 s on 4 vCPUs (Intel Xeon).", "r²SCAN single point with band energies, 4 runs (12 atoms, 288 k-points): from 17 s (bands at 147 k-points) to 38 s (bands at 320 k-points) on 16 vCPUs (AMD EPYC), summing to 1.8 min.", "BoltzTraP2, band interpolation and Boltzmann transport, 3 runs (12 atoms, 9 bands): from 4 s (54 irreducible k-points) to 5 s (357 irreducible k-points) on 4 vCPUs (AMD EPYC), summing to 13 s.", "Together these used 32 vCPU-minutes."]}}